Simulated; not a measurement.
{"formula": "CuScTe2", "space_group": "P3m1", "property": "effective masses", "method": {"name": "r²SCAN+rVV10 without spin–orbit coupling or phonons, as the bare bands' conductivity masses, averaged over each edge's carriers at 300 K", "program": "The DFT code and BoltzTraP2 26.3.1", "known_error": "In our tests against HSE06 with spin–orbit coupling, r²SCAN's mean masses were 8% off for the electrons of 12 semiconductors and 13% off for the holes of nine, which were mostly too light."}, "notes": ["A carrier's mass is the harmonic mean over directions.", "The distance to the next band is the least at one k-point, among the states within 0.1 eV of the edge.", "Spin–orbit coupling on its heavy atoms can change the masses markedly.", "The remaining notes are on the crystal's structure and ground state.", "r²SCAN+rVV10 puts Cu's and Ag's filled d levels too high, so such a compound's gap is typically 0.6 to 1.1 eV too narrow, and can close.", "With spin–orbit coupling a gap in r²SCAN+rVV10 is usually too narrow, so it needn't be nearer the real one than the gap without."], "caution": "The crystal's structure or ground state is in some doubt; see the notes after the results.", "structure": {"cell": {"a": 4.19, "c": 6.726}, "sites": [["Cu", "1a", 0, 0, 0], ["Sc", "1b", "1/3", "2/3", 0.3848], ["Te", "1a", 0, 0, 0.62], ["Te", "1c", "2/3", "1/3", 0.1218]], "relaxed_in": "r²SCAN+rVV10", "starting_structure": "a calculated one from the Open Quantum Materials Database"}, "values": {"electron_mass_mₑ": 0.66, "electron_masses_by_direction_mₑ": {"in the ab plane": 0.6, "along c": 0.83}, "electron_density_of_states_mass_mₑ": 1.9, "effective_density_of_conduction_states_at_300_K_per_cm3": 6.6e+19, "conduction_bottom_at": "L", "distance_to_the_next_conduction_band_eV": 1.1, "hole_mass_mₑ": 0.37, "hole_masses_by_direction_mₑ": {"in the ab plane": 0.7, "along c": 0.19}, "hole_density_of_states_mass_mₑ": 1.1, "effective_density_of_valence_states_at_300_K_per_cm3": 3e+19, "valence_top_at": "Γ", "distance_to_the_next_valence_band_eV": 0.0}, "ground_state": {"method": "r²SCAN+rVV10", "program": "dft", "energy_above_hull_meV_per_atom": 36, "magnetic_order": "none"}, "notes_on_the_results": {"notes": ["The remaining notes are on the crystal's structure and ground state.", "Another structure of this formula, one built by analogy with a form of AgScS₂, in space group R3m, lies 28 meV per atom below the crystal."]}, "run_times": {"this_property": ["r²SCAN+rVV10 single point with band energies, 6 runs (4 atoms, 288 k-points): from 7 s (bands at 1 k-point) to 22 s (bands at 265 k-points) on 4 vCPUs (AMD EPYC), summing to 97 s.", "BoltzTraP2, band interpolation and Boltzmann transport (4 atoms, 4 bands, 545 irreducible k-points): 9 s on 4 vCPUs (AMD EPYC).", "Together these used 7.1 vCPU-minutes."]}}